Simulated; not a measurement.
{"formula": "Pb2CdPuO6", "space_group": "C2/m", "property": "refractive index and optical absorption", "method": {"name": "r²SCAN by independent particles, moved to HSE06's gap, without excitons, local fields, phonons or spin–orbit coupling", "program": "dft", "known_error": "We have no test on magnets, and in our tests on 54 other crystals with direct gaps over 1.2 eV, it missed the refractive index measured below the gap by 3% on average."}, "notes": ["Spin–orbit coupling, which is left out, splits a partly filled f shell, and may change the gap and this spectrum markedly.", "The onsets share the error of HSE06's gap. We have no test on such magnets, and in our tests on four magnetic dioxides of actinides HSE06 missed the measured gap by 0.3 eV on average.", "The remaining notes are on the crystal's structure and ground state.", "A partly filled 5f shell has several states in r²SCAN, and a calculation can end in one that is up to 0.1 eV per atom above the lowest, with another gap and another ranking of the magnetic orders.", "r²SCAN puts the filled 5f levels of plutonium too high and the empty ones too low, so the real gap may be much wider than r²SCAN's, as it was by 1.5 to 2 eV in our tests of three dioxides.", "r²SCAN can choose the wrong magnetic order, or give one to a crystal that really has none."], "caution": "Some of these results are doubtful; see the notes after them.", "values": {"refractive_index_at_long_wavelengths": 2.32, "electronic_permittivity": 5.38, "refractive_index_at_589_nm": 2.45, "refractive_index_at_589_nm_by_polarisation": {"at 3° from b": 2.4, "at 12° from c": 2.42, "at 25° from a": 2.52}, "birefringence_at_long_wavelengths": 0.107, "birefringence_at_589_nm": 0.115, "abbe_number": null, "onset_of_direct_absorption_at_1_per_μm_eV": 2.52, "onset_above_band_gap_eV": 0.04, "onset_of_direct_absorption_at_10_per_μm_eV": 3.26, "direct_absorption_at_589_nm_per_μm": 0, "efficiency_of_an_ideal_solar_cell_0.5_μm_thick_by_direct_absorption_percent": 8.0}, "structure": {"cell": {"a": 10.501, "b": 5.912, "c": 6.24, "beta": 126.8}, "sites": [["Pb", "4i", 0.2525, 0, 0.697], ["Cd", "2a", 0, 0, 0], ["Pu", "2d", 0, 0.5, 0.5], ["O", "4i", 0.2861, 0, 0.2005], ["O", "8j", 0.0705, 0.2498, 0.3293]], "relaxed_in": "r²SCAN", "starting_structure": "a calculated one from the Alexandria database"}, "ground_state": {"method": "r²SCAN", "program": "dft", "energy_above_hull_meV_per_atom": 48, "magnetic_order": "antiferromagnetic"}, "notes_on_the_results": {"notes": ["Every transition is moved up by 1.28 eV, which makes the least direct gap 2.49 eV, as in HSE06. That is also its band gap, to within 0.02 eV.", "The transition across r²SCAN's least direct gap is forbidden or nearly so: its Kane energy 2|p|²/m is under 0.01 eV. The first transition at that point whose mean Kane energy is 1 eV or more lies 2.93 eV higher.", "Some polarisation reaches 1 per μm at 2.51 eV, but from 2.76 to 2.96 eV none does, and only at 3.00 eV do they all. The first polarisation lies at 5° from c and the last at 8° from c, 14° apart. In between, the strongest absorption falls back to 0.01 per μm, at 2.83 eV.", "Up to 9 eV, the mean ε₂, smoothed by 0.1 eV, has a peak of 6.4 at 6.5 eV.", "The mean index rises by 0.1519 from 656 to 486 nm, for an Abbe number of 9.5, which doesn't count, since the crystal absorbs at or near those wavelengths.", "Sunlight (AM1.5G) offers 6.5 mA/cm² above the band gap of 2.48 eV, of which a film 500 nm thick on a mirror, with no reflection at its front, absorbs 4.0. With only the radiative loss of a perfect absorber with that gap, a film's efficiency would be 8.0%. That is as uncertain as the absorption near the edge.", "The shift exceeds the gap that it corrects, so the strength of the absorption near the edge is uncertain. Where that absorption is strong, the index is uncertain too, even at long wavelengths. In a magnet one shift for all transitions is crude, and those within an ion's own shell, which colour many such crystals, are missing. With Pb and Pu, spin–orbit coupling could lower the edge by anything from almost nothing to about 1.2 eV, and no value from this spectrum is corrected for that. If p, d or f levels of Pb and Pu form a band edge, spin–orbit coupling mixes them, which can brighten a weak or forbidden transition, though not one that parity forbids, and can shrink the spread between polarisations. r²SCAN misplaces the f levels of Pu, so the transitions from or to them are unreliable.", "A weaker band lies below the main absorption, and the onset at 1 per μm may be either's.", "The remaining notes are on the crystal's structure and ground state.", "The ground state's moments on plutonium are the spins alone, without the orbital moments that spin–orbit coupling brings. The real moments on plutonium, and their order, may be quite different, or they may vanish."]}, "run_times": {"this_property": ["HSE06 single point with band energies, 2 runs (20 atoms, 24 k-points, bands at 6 k-points, spin-polarised): 5.8 to 13 min each on 16 vCPUs.", "PBEsol+U single point, 2 runs (20 atoms, 12 k-points, spin-polarised): 35 to 36 s each on 4 vCPUs (Intel Xeon).", "PBEsol+U search for the lowest filling of the orbitals (20 atoms, 12 k-points, spin-polarised, light settings): 1.8 min on 4 vCPUs (Intel Xeon).", "r²SCAN single point with independent-particle optics, 2 runs (20 atoms, 144 k-points, spin-polarised): 2.6 min (1 k-point for the optics, 51 empty bands) and 13 min (89 empty bands, k·p interpolation between the k-points) on 16 vCPUs (AMD EPYC).", "Together these used 9.5 vCPU-hours."]}}